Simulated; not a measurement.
{"formula": "Cr5Si3B", "space_group": "P6_3/mcm", "property": "magnetocrystalline anisotropy and orbital moments", "method": {"name": "r²SCAN with spin–orbit coupling, in the projected form, by second variation, summed by tetrahedra, without the spins' canting", "program": "dft", "known_error": "On 20 ferromagnetic metals in our tests, given their measured structures and orders, it had the measured easy direction for 16 and the anisotropy constant within a factor of two for 10, but another order can reverse its sign. r²SCAN has no unique form for spins that can tilt. On 60 random magnets with small cells, in the DFT code but with smearing, older PAW data and coarser k-meshes, the spin–orbit part in its multicollinear form, which we trust less, differed from the projected form's by a median of 21%, and had the other sign for 6."}, "notes": ["The anisotropy field is 2K/M, the magnetic hardness is √(K/μ₀M²), and the bound on the energy product is for a coercivity as large as that field.", "The anisotropy is for 0 K, and includes the dipolar energy. We haven't tested the orbital moments against measurements.", "An element's sites are numbered as they come in the structure.", "The remaining notes are on the crystal's structure and ground state.", "r²SCAN puts the magnetic metals Cr, Fe and Co too low in energy beside many of their compounds, so one that has been made can seem unstable, most of all where that element is among its competing phases.", "r²SCAN can give a metal moments that are too large, or that the real one lacks, and can choose the wrong order."], "values": {"anisotropy_constant_MJ_per_m3": 0.71, "anisotropy_energy_meV_per_magnetic_atom": 0.088, "easy_axis": "c", "direction_is_clear_of_the_k_point_error": true, "anisotropy_field_T": 2.9, "magnetic_hardness_parameter": 1.52, "bound_on_the_energy_product_kJ_per_m3": 77, "spin_magnetisation_T": 0.62, "orbital_moments_μB": {"spins along c": {"Cr1": 0.013, "Cr2": 0.012}, "spins along a": {"Cr1": 0.008, "Cr2": 0.009}}}, "structure": {"cell": {"a": 6.981, "c": 4.711}, "sites": [["Cr", "4d", "1/3", "2/3", 0], ["Cr", "6g", 0.2469, 0, 0.25], ["Si", "6g", 0.5985, 0, 0.25], ["B", "2b", 0, 0, 0]], "relaxed_in": "r²SCAN", "starting_structure": "a calculated one from the Materials Project"}, "ground_state": {"method": "r²SCAN", "program": "dft", "energy_above_hull_meV_per_atom": 35, "magnetic_order": "ferromagnetic"}, "notes_on_the_results": {"notes": ["Spin–orbit coupling is added to the collinear state by second variation. In r²SCAN the spin moments within atomic spheres are Cr1 0.78, Cr2 1.20, Si −0.08, B −0.12 μB.", "The easy axis is c. Spins at right angles to it, along a, cost 0.088 meV per magnetic atom more, so K = 0.71 MJ/m³, to within about 0.04 from the k-points and how they are summed.", "In meV per magnetic atom, the energy along a less that along c is made of +0.077 from spin–orbit coupling in second variation with smearing, +0.009 from removing the smearing and +0.002 from the dipolar fields between the atoms (without a sample's shape). Half the change in each element's spin–orbit energy is Cr +0.075, Si +0.001, B +0.000. That splits what two elements cause together equally between them, and would add up to the first part if second order were exact.", "Orbital moments are means over a site's atoms, projected on orthogonalised (Löwdin) atomic orbitals, in second variation, and positive where parallel to the atom's spin.", "The dipolar part is summed over the spin density of the run without spin–orbit coupling. It leaves out each atom's field on itself, taking an atom to be all the points that lie nearest to it.", "In its projected form, r²SCAN sees the spin density only along the direction that is being tested, so a tilt of the spins away from that direction has no exchange field. Symmetry lets the spins cant when they lie along some of these directions. The projected form leaves out the energy of that canting, which can exceed the whole anisotropy, and reverse its sign.", "The finest k-mesh has 1,728 points. The directions' energies are summed on it by tetrahedra, which have no smearing but converge more slowly with the k-mesh. The density, the spin and orbital moments and the elements' shares have a Gaussian smearing of 0.1 eV. The PAW data and the cutoff, of 528 eV, are the defaults of the DFT code."]}, "run_times": {"this_property": ["r²SCAN single point (18 atoms, 216 k-points, spin-polarised): 31 s on 4 vCPUs (Intel Xeon).", "NumPy and SciPy, dipolar sum over the spin density: 11 s on 4 vCPUs (Intel Xeon).", "r²SCAN single point with force-theorem magnetic anisotropy, continued from the converged state (18 atoms, 216 k-points, 1,728-point k-mesh for the non-self-consistent bands, spin-polarised): 4.6 min on 4 vCPUs (Intel Xeon).", "Together these used 21 vCPU-minutes."]}}